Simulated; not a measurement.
{"material": "amorphous Si₈₅Ge₁₅ oxide", "nominal_atomic_percent": {"Ge": 5.0, "O": 66.67, "Si": 28.33}, "how_its_cells_were_made": "The learned potential PET-MAD-S 1.6 cooled 6 melts of about 99 atoms (starting temperature 4200 to 4500 K) at 92 to 99 K/ps, with its pressure corrected to DFT's, to 45% of their starting temperature, and then to 300 K in a few ps. VASP, in r²SCAN+rVV10 without spin, then relaxed each glass's atoms and volume at 0 K. Springs kept the hot anions from pairing. So fast a quench leaves more disorder than a real glass has, and the composition may really crystallise or unmix.", "cell": "Number 3 of 6. One cell's values scatter about the glass's.", "atoms_in_the_cell": {"Ge": 5, "O": 66, "Si": 28}, "structure": {"method": "A learned potential's quench, last relaxed in r²SCAN+rVV10 by our DFT code.", "cubic_cell_side_angstrom": 11.395, "positions_angstrom": {"Ge": [[6.11, 9.57, 1.16], [7.5, 7.22, 7.51], [2.38, 7.55, 2.81], [6.77, 7.15, 10.56], [5.5, 4.39, 11.37]], "O": [[7.66, 5.92, 9.52], [6.07, 11.16, 0.41], [2.59, 6.37, 4.08], [9.78, 5.63, 2.16], [0.61, 1.16, 0.33], [8.9, 1.74, 4.02], [10.97, 5.85, 4.52], [2.92, 11.19, 7.71], [8.39, 5.56, 4.45], [8.31, 7.68, 11.29], [2.79, 9.05, 3.64], [8.32, 10.36, 10.85], [9.74, 4.63, 6.48], [0.86, 7.74, 1.89], [2.1, 2.55, 10.14], [7.39, 9.27, 2.32], [6.41, 10.52, 9.08], [11.36, 0.86, 4.15], [4.95, 5.12, 3.96], [4.69, 7.24, 5.48], [0.61, 5.43, 0.66], [4.59, 3.54, 10.15], [9.82, 9.25, 1.33], [4.62, 9.34, 1.98], [10.76, 3.29, 1.42], [10.51, 10.14, 7.8], [9.2, 0.9, 8.53], [10.33, 8.96, 10.15], [5.36, 9.52, 4.5], [1.59, 9.33, 8.91], [3.45, 5.13, 6.22], [5.94, 8.62, 11.12], [4.04, 0.07, 3.5], [4.42, 1.0, 5.93], [9.66, 4.93, 11.02], [5.07, 9.35, 7.08], [0.14, 3.28, 5.15], [7.09, 8.14, 6.07], [8.86, 8.09, 8.08], [2.98, 6.74, 1.32], [7.34, 5.6, 6.93], [9.66, 1.92, 10.9], [4.36, 2.62, 3.75], [6.26, 7.81, 8.77], [7.21, 4.01, 11.32], [4.07, 9.43, 9.43], [9.98, 0.81, 1.86], [0.39, 0.77, 9.08], [11.36, 7.55, 8.28], [6.42, 1.12, 4.39], [9.38, 10.47, 3.66], [2.53, 11.36, 10.33], [10.87, 1.12, 6.65], [9.34, 7.84, 3.53], [6.82, 3.35, 3.14], [2.46, 6.99, 7.95], [7.23, 1.33, 10.12], [4.83, 3.99, 1.52], [5.48, 6.11, 11.16], [2.63, 4.59, 8.68], [7.57, 3.31, 5.62], [1.92, 1.55, 5.96], [8.53, 3.44, 9.13], [0.9, 5.21, 6.76], [3.59, 2.29, 8.0], [1.54, 7.26, 10.49]], "Si": [[1.48, 6.8, 0.64], [8.29, 4.6, 10.24], [4.8, 1.19, 4.39], [5.25, 3.8, 3.07], [7.45, 2.37, 4.29], [8.25, 4.76, 5.86], [5.45, 9.31, 8.64], [9.91, 0.6, 3.45], [0.39, 1.71, 5.47], [10.54, 4.83, 0.98], [2.79, 10.36, 9.09], [1.39, 1.11, 10.32], [4.18, 9.86, 3.43], [3.26, 3.24, 9.27], [10.26, 8.71, 8.54], [9.63, 6.25, 3.64], [1.43, 7.73, 8.95], [8.98, 9.2, 2.73], [8.66, 1.91, 9.65], [2.37, 5.47, 7.37], [11.17, 4.75, 5.71], [5.56, 8.56, 5.76], [10.61, 1.81, 0.79], [6.98, 11.18, 10.46], [3.18, 1.17, 6.92], [10.63, 0.35, 8.03], [9.18, 9.05, 11.26], [3.93, 5.94, 4.9]]}}, "density": {"method": "The volume that VASP's r²SCAN+rVV10 gave after the learned potential's quench.", "known_error": "It was 4% from the measured density (root mean square) in 45 oxide glasses and dense films.", "g_per_cm3": 2.48}, "thermal_conductivity": {"method": "Calculated by the harmonic theory of Allen and Feldman, in r²SCAN+rVV10 without spin, by our plane-wave PAW DFT code. That relaxed the cell's atoms again at its volume, to 0.003 eV/Å, and found its force constants by perturbation theory, at 500 eV and Γ. They were interpolated to 4×4×4 wavevectors, with the long-ranged forces of the Born charges. A mode's diffusivity sums its couplings to the others by the heat flux, and we gave that sum's delta function a Gaussian's standard deviation of 1.5 meV, which is four spacings of the lower half of the modes. The modes have Bose–Einstein statistics, and the structure is frozen at every temperature. Anharmonicity, the long free paths of sound waves, any electrons' heat and a film's interfaces are left out.", "known_error": "It usually reads low, and it failed its check on films. For about 55 bulk oxide glasses at room temperature, it gave a median 0.8 of the measured value, and 0.65 to 1.1 for eight in ten. About a quarter of those were measured as diffusivities, which we multiplied by our own heat capacities. For 19 oxide and nitride films the median was 0.8 too, but that range was 0.5 to 1.6, and it predicted the changes between one laboratory's films no better than assuming none. In–Zn and In–Ga–Zn oxides read 0.45 to 0.75, and no oxide of Hf or Zr could be checked. Other temperatures are nearly unchecked, and the cold values can be much lower still, as Si₃N₄'s was at 100 K.", "at_300_k_w_per_m_k": 0.889, "along_x_y_and_z_at_300_k_w_per_m_k": [0.742, 0.998, 0.926], "by_temperature_w_per_m_k": {"100 K": 0.48, "150 K": 0.645, "200 K": 0.754, "250 K": 0.831, "300 K": 0.889, "400 K": 0.967, "500 K": 1.02, "600 K": 1.05}}, "dielectric_response": {"method": "Perturbation theory in r²SCAN+rVV10 by our DFT code, on a shifted 2×2×2 mesh, with the ions' part from the harmonic modes at Γ. One soft mode can dominate that part in a cell.", "known_error": "These weren't themselves checked against measurements. In 356 oxide cells both constants were a median 2% above those of a method in VASP, whose static constant erred by about 25% against measured oxides. That one was 1.6 to 1.8 times too high for five of nine films with much La or Zr, and only 0.4 to 0.6 of the four highest measured constants, those of Nb₂O₅, SrTa₂O₆, LaLuO₃ and a bismuth borate.", "electronic_dielectric_constant": 2.22, "static_dielectric_constant": 4.27, "mean_born_charges_e": {"Ge": 3.19, "O": -1.62, "Si": 3.24}}, "run_times": ["r²SCAN+rVV10 relaxation, perturbation theory with a field and Allen–Feldman sums in our DFT code (99 atoms): 431 s on 16 vCPUs (AMD EPYC)."]}